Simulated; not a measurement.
{"title": "the first reaction of Cl₂ near the Si–Si back bond of (*Si)SiF₃, on Si(100)-(2×1), with one F on each dimer atom (after 2 F₂)", "sort": "an etchant's first reaction at a bond", "process": "chemical etching, by neutral molecules or atoms in a vacuum, with no ions, light or solvent", "equation": "the surface + Cl₂(g) → Cl (on a further Si50) + Cl (on a further Si53), with the surface's Si50–Si53 parted", "notation": "A star marks an atom that is bound to the rest of the solid, a dot a dangling bond, and (g) one molecule or atom in the gas.", "surface": "Si(100)-(2×1), with one F on each dimer atom. The surface had already been through (*Si)₂(*SiF)SiF + F₂(g) → (*Si)₂SiF₂ + *SiF₂. Then came (*Si)₂SiF₂ + F₂(g) → (*Si)SiF₃ + *SiF. Each earlier step gave the lowest such product that a search found, whatever its barrier.", "molecules": ["Cl₂, chlorine"], "method": {"slab": "The slab was cut from the bulk crystal, with 7 atomic layers and an H-capped back. The lowest 2 layers and their H are held. For this record DFT relaxed all but the 32 held atoms of the slab's 84 (Si₅₆H₁₆F₁₂), in a periodic cell of 10.87 by 10.87 Å at 90° (1.18 nm²) that is 27.5 Å high. The cell's sides and the held atoms' places were set beforehand, with our DFT code, another plane-wave PAW code.", "dft": "Plane-wave PAW DFT in VASP 6.6.1, with a cutoff of 500 eV, a 2×2 mesh of k-points shifted from Γ by 0.5 and 0.5 of a step, Gaussian smearing of 0.01 eV and a dipole correction. Each gas is one molecule in a box, at the same cutoff. The PAW datasets are VASP's Cl_h, F_GW_new, H_GW and Si, whose projectors are applied in real space on slabs. Structures were converged on r²SCAN+rVV10's own forces, to 0.03 eV/Å unless a doubt says otherwise, by our optimiser, in which a learned potential only chooses the next point. Each energy is then a single point from a fresh start, with its total moment held at a whole number. Where a closed shell on a slab had orbitals that polarise easily, or a narrow gap, a start with opposed moments was tried too, and a triplet if that won, if the gap was narrow or, in r²SCAN+rVV10, if one atom had filled and empty levels close together. A molecule with a small gap was tried at other total moments. Other methods began from r²SCAN+rVV10's moments, and on a slab kept an open shell's total. The lowest state is given, and that search can miss a lower one. The values in HSE06-D3(BJ), rev-vdW-DF2 and RPBE are such single points on r²SCAN+rVV10's structures, and not those methods' own minima or saddles. RPBE has no dispersion term, so can put a state that dispersion binds, as it does a large adsorbed molecule, far too high. Short launches in RPBE start each run, seed its spins, and print the charges of r²SCAN+rVV10's orbitals, which they then hold still. Their energies and forces, of which VASP can warn, aren't used. HSE06's exact exchange is on VASP's coarser grid (PRECFOCK = Fast), which by an estimate puts about 1% of such cases off by 0.02 to 0.05 eV, or over 10% of a small value.", "search": "Paths were searched with the potential PET-MAD (PET-MAD-S 1.6, learned from r²SCAN without spin), with D3(BJ) added. From 3 choices of reacting atoms it relaxed 96 poses with the bonds half made, tried to climb from 19 of them to saddles, and drove the bonds from 10 other starts, and found 18 paths, repeats included. The choices were of these sorts: end on; side on. 5 of the lowest paths were then tried in DFT. The record gives one that runs downhill from the gas if there is one, and otherwise the lowest, preferring those without side reactions. Each saddle has a negative curvature in DFT, and was followed down on both sides. A lower path, or another reaction altogether, may exist. Any barrier between the gas and the path's start wasn't searched for in DFT. Beside those counts, a second search from 39 new starts, with another learned potential, offered DFT two further paths. The path that is given came from it. Paths that begin after some other reaction were refused. That was so for 2 of the first search's tries, so another reaction may come first.", "clusters": "A value “on a cluster” is the slab's in HSE06-D3(BJ), plus the named method's less HSE06-D3(BJ)'s on H13Cl2F5Si11, which is cut from each structure around the reacting atoms, with H on its 13 cut bonds. A gas is its own cluster. Those runs are PySCF's, all-electron and scalar-relativistic (X2C), with density fitting and no counterpoise correction. The functionals are in x2c-TZVPPall with added diffuse functions, and the VV10 and rVV10 terms are evaluated on densities that were converged without them. Whatever the cluster leaves out, such as most of a molecule's binding by dispersion, stays the hybrid's. As a test of the cut, the change from r²SCAN+rVV10 to HSE06-D3(BJ) in the barrier differs by 0.01 eV between cluster and slab, or 2% of that value. In six steps of deposition, ωB97M-V's values on a cluster lay a mean 0.07 eV (6%) from its values on the whole slab in our DFT code, mostly binding more, and 0.19 eV (25%) for one adsorption.", "zero_point_terms": "They are harmonic, from the vibrations of 10 atoms at and around the reacting bonds, with all the others held. DFT's are from central differences of 0.03 Å, which soften the turning of an X–H, so that a free H₂'s or HF's reads up to about 200i cm⁻¹. "}, "known_errors": ["Where 17 saddles from the same search were set against experiments, mostly for small molecules on silicon and metals, r²SCAN+rVV10's energy from the gas was off by 0.38 eV on average (70% of their mean size), and too low in 16. Against seven measured activation energies of eliminations from silanes, halodisilanes and germanes in the gas, r²SCAN+rVV10 with zero-point terms was off by 0.18 eV on average (8%), and missed our mark on the changes between like reactions (0.28 eV off, or about 100% of their mean size). On those molecules ωB97M-V (7%) and CCSD(T) (5%) met our marks. The highest step of one atom's removal didn't predict the measured activation energies of eight whole etches of Si and SiO₂, and missed our mark. Three of those, all by halogens or their atoms, had a stage for which no path to a stable product was found, and the other five were off by 0.8 eV on average (about 80%). These checks, and any counts of repeated searches, are from calculations in our DFT code, another code. The quickest 26 of 28 steps that were searched afresh in both codes had the same sort of outcome, though in one a search found only a part of the path. Their r²SCAN+rVV10 barriers and other energies differed by a mean 0.018 eV (under 2%), and by at most 0.05 eV but for two reaction energies (0.13 and 0.28 eV), whose searches probably found different products. The other 2 weren't compared.", "In a random 44 steps with a whole barrier, a harder search from another seed moved that by a mean 0.04 eV (3%), and lowered no highest saddle by over 0.05 eV, but in two it found only a barrier 0.3 or 0.5 eV (5 or 48%) higher. Of eight with a partial or stray path, it lowered one by 1.05 eV (75% of those barriers' mean). Of 11 with no barrier, it gave a saddle in one. ", "Energies are electronic ones, extrapolated to no smearing, with no zero-point, thermal or entropy terms and no spin–orbit coupling. They hold for this slab and coverage, and the slab's size wasn't varied for this case.", "A surface that earlier steps prepared may not be in its lowest form. ", "Only this bond was searched, so the etchant may react more easily at another. "], "doubts": ["Some of these results are doubtful; see the notes after them."], "reacting_bonds": {"mechanism_searched": "A search for the cleavage of just this bond found no path from the whole etchant and surface. So this one asked only for one Cl–Cl bond's parting beside it, and the equation tells what followed.", "how_the_search_began": "side on", "bonds_to_break": ["Cl85–Cl86"], "pairs_that_the_search_drew_together": ["Si49–Cl85", "Si41–Cl86"], "bonds_free_to_break_or_stay": ["Si49–Si41"]}, "outcome": "One saddle was found on the path.", "values": [{"quantity": "barrier", "definition": "The energy of the saddle less that of the adsorbed complex. The path itself starts 0.08 eV above the latter, and no barrier between those two was calculated.", "eV": {"r²SCAN+rVV10": 0.48, "HSE06-D3(BJ)": 0.63, "rev-vdW-DF2": 0.4, "RPBE": 0.64, "ωB97M-V on a cluster": 0.81}}, {"quantity": "saddle's energy from the gas", "definition": "The energy of the saddle less that of the reactants apart. It's negative where the saddle lies below the gas's level.", "eV": {"r²SCAN+rVV10": 0.23, "HSE06-D3(BJ)": 0.4, "rev-vdW-DF2": 0.18, "RPBE": 0.85, "ωB97M-V on a cluster": 0.6}}, {"quantity": "reverse barrier", "definition": "The energy of the saddle less that of the path's end.", "eV": {"r²SCAN+rVV10": 4.04, "HSE06-D3(BJ)": 4.02, "rev-vdW-DF2": 3.59, "RPBE": 3.25, "ωB97M-V on a cluster": 4.38}}, {"quantity": "largest rise", "definition": "Each method's own largest rise from one state to a later one, between the reactants and the products, among the states that it calculated. In r²SCAN+rVV10 it's from the adsorbed complex to the saddle.", "eV": {"r²SCAN+rVV10": 0.48, "HSE06-D3(BJ)": 0.63, "rev-vdW-DF2": 0.4, "RPBE": 0.85, "ωB97M-V on a cluster": 0.81}}, {"quantity": "adsorption energy", "definition": "The energy of the adsorbed complex less that of the reactants apart. It's negative where the gas binds, before it reacts. Only places near the reacting sites were searched.", "eV": {"r²SCAN+rVV10": -0.25, "HSE06-D3(BJ)": -0.23, "rev-vdW-DF2": -0.21, "RPBE": 0.21, "ωB97M-V on a cluster": -0.21}}, {"quantity": "reaction energy", "definition": "The energy of the path's end less that of the reactants apart. It's negative where the step releases energy. The product is the minimum in which this path ends, and may not be the lowest.", "eV": {"r²SCAN+rVV10": -3.81, "HSE06-D3(BJ)": -3.61, "rev-vdW-DF2": -3.41, "RPBE": -2.4, "ωB97M-V on a cluster": -3.78}}], "states": {"about": "All of these are r²SCAN+rVV10's, unless a key names another method. An atom's number is its place in the cell, and a bonded neighbour is any atom within about 1.3 times the sum of the covalent radii, which at a saddle can be a mere contact. Energies count from the surface before the step, with any arriving gas far away. An imaginary wavenumber is from DFT's curvature along a direction that the optimiser's model gave, so its size is roughly a lower limit. A slab's gap and edges are those of the whole thin slab at its k-points, surface states and underside included, so they aren't the material's own. Those points omit Γ, so they can overstate even the slab's gap, and serve only to compare states. Where a molecule has no bound empty level, its LUMO is a state of its box. The dipole is the whole cell's, and is positive where its positive end is on top. Bader's charges are left out where their basins were doubtful, and on a slab with covalent bonds between like atoms, where their signs can mislead. Hirshfeld's are on another scale, and are usually several times smaller. ", "in_order": [{"state": "the surface before the step", "is": "a minimum", "lengths_Å": {"Si49–Si41": 2.33}, "bonded_neighbours_Å": {"Si41": "Si49 2.33, Si50 2.35, Si34 2.36, Si37 2.37", "Si49": "F81 1.57, F73 1.59, F83 1.60, Si41 2.33"}, "hirshfeld_charges_e": {"Si41": -0.01, "Si49": 0.46}, "gap_eV": {"r²SCAN+rVV10": 1.63, "HSE06-D3(BJ)": 2.08}, "band_edges_from_the_vacuum_eV": {"r²SCAN+rVV10": {"highest_filled": -6.89, "lowest_empty": -5.26}, "HSE06-D3(BJ)": {"highest_filled": -7.27, "lowest_empty": -5.18}}, "dipole_e_Å": -1.07}, {"state": "the arriving gas", "is": "a molecule of Cl₂", "lengths_Å": {"Cl85–Cl86": 1.99}, "bonded_neighbours_Å": {"Cl85": "Cl86 1.99", "Cl86": "Cl85 1.99"}, "hirshfeld_charges_e": {"Cl85": 0.0, "Cl86": 0.0}, "homo_lumo_gap_eV": {"r²SCAN+rVV10": 3.5, "HSE06-D3(BJ)": 4.8}}, {"state": "the adsorbed complex", "is": "a minimum off the path, the lowest that was found with the gas whole, which may lie at another site", "energy_eV": -0.25, "lengths_Å": {"Cl85–Cl86": 1.99, "Cl85–F74": 2.74, "Cl85–F75": 3.16}, "bonded_neighbours_Å": {"F74": "Si50 1.61", "F75": "Si51 1.60", "Cl85": "Cl86 1.99", "Cl86": "Cl85 1.99"}, "hirshfeld_charges_e": {"F74": -0.17, "F75": -0.18, "Cl85": 0.02, "Cl86": 0.01}, "gap_eV": {"r²SCAN+rVV10": 1.63, "HSE06-D3(BJ)": 2.09}, "dipole_e_Å": -1.07}, {"state": "the path's start", "is": "a minimum", "energy_eV": -0.17, "lengths_Å": {"Cl85–Cl86": 1.99, "Si49–Cl85": 5.48, "Si41–Cl86": 5.18, "Si49–Si41": 2.33}}, {"state": "the saddle", "is": "a saddle", "energy_eV": 0.23, "lengths_Å": {"Cl85–Cl86": 2.09, "Si49–Cl85": 4.53, "Si41–Cl86": 3.77, "Si49–Si41": 2.34}, "bonded_neighbours_Å": {"Si41": "Si49 2.34, Si50 2.36, Si34 2.38, Si37 2.38", "Si49": "F81 1.57, F73 1.59, F83 1.60, Si41 2.34", "Cl85": "Cl86 2.09", "Cl86": "Cl85 2.09, Si53 2.60"}, "hirshfeld_charges_e": {"Si41": -0.01, "Si49": 0.45, "Cl85": -0.02, "Cl86": 0.07}, "gap_eV": {"r²SCAN+rVV10": 1.29, "HSE06-D3(BJ)": 1.85}, "dipole_e_Å": -1.04, "other_bonds_since_the_reactants": "Si53–Cl86 formed"}, {"state": "the path's end", "is": "a minimum", "energy_eV": -3.81, "lengths_Å": {"Cl85–Cl86": 3.2, "Si49–Cl85": 5.51, "Si41–Cl86": 3.65, "Si49–Si41": 2.35}, "bonded_neighbours_Å": {"Si41": "Si49 2.35, Si50 2.35, Si34 2.35, Si37 2.40", "Si49": "F81 1.57, F73 1.59, F83 1.60, Si41 2.35", "Cl85": "Si53 2.03", "Cl86": "Si50 2.03"}, "hirshfeld_charges_e": {"Si41": -0.01, "Si49": 0.46, "Cl85": -0.06, "Cl86": -0.05}, "gap_eV": {"r²SCAN+rVV10": 1.68, "HSE06-D3(BJ)": 2.14}, "dipole_e_Å": -0.94, "other_bonds_since_the_reactants": "Si50–Cl86 and Si53–Cl85 formed, and Si50–Si53 parted"}]}, "structures": {"about": "Positions in Å of the reacting groups and the atoms that hold them, with the vacuum along +z. The minima and saddles are r²SCAN+rVV10's. The slab is periodic in its plane, so two bonded atoms may be printed a cell apart.", "the path's start": "Si34 2.75 8.23 12.44; Si37 5.34 5.40 12.38; Si41 4.18 6.91 13.80; Si49 2.82 6.67 15.68; Si50 6.06 7.75 14.93; Si53 7.71 5.96 14.95; F73 2.82 8.16 16.24; F81 3.27 5.74 16.86; F83 1.28 6.40 15.40; Cl85 6.32 4.28 19.17; Cl86 5.95 6.15 18.60", "the saddle": "Si34 2.76 8.21 12.46; Si37 5.35 5.42 12.43; Si41 4.19 6.92 13.86; Si49 2.75 6.65 15.69; Si50 6.04 7.84 15.00; Si53 7.80 5.90 15.03; F73 2.76 8.12 16.29; F81 3.02 5.66 16.88; F83 1.22 6.44 15.27; Cl85 5.58 4.85 18.74; Cl86 6.05 5.81 16.95", "the path's end": "Si34 2.70 8.21 12.42; Si37 5.36 5.47 12.47; Si41 4.08 6.95 13.85; Si49 2.75 6.55 15.74; Si50 5.38 8.56 14.96; Si53 8.40 5.20 15.03; F73 2.66 8.00 16.39; F81 3.31 5.60 16.85; F83 1.21 6.21 15.49; Cl85 8.00 5.47 17.00; Cl86 6.00 7.95 16.80"}, "notes_on_the_results": {"doubts": ["By the path's end, Si50–Si53 parted too. The search didn't ask for that, and the energies include it.", "Another proposed path, which might be lower, came to nothing in DFT. The etchant had already reacted where the path began."]}, "run_times": ["search for the lowest product with the learned potential PET-MAD and D3(BJ), 3 runs (82 to 86 atoms): 148 to 257 s each on 16 vCPUs (AMD EPYC, Intel Xeon).", "relaxations with the learned potential PET-MAD and D3(BJ) (84 atoms): 227 s on 8 vCPUs (AMD EPYC).", "search for the step's paths with the learned potential PET-MAD and D3(BJ), 2 runs (86 atoms): 1,816 to 6,202 s each on 16 vCPUs (AMD EPYC).", "starts for a second search with the learned potential PET-MAD and D3(BJ), 2 runs (86 atoms): 241 to 526 s each on 8 vCPUs (AMD EPYC).", "searches for saddles and their ends with a learned potential, and not DFT, 2 runs (86 atoms): 15 to 214 s each on one shared H100.", "first guesses at the step's saddles with the learned potential PET-MAD and D3(BJ) (86 atoms): 300 s on 16 vCPUs (Intel Xeon).", "relaxations with a learned potential, and not DFT (81 atoms): 28 s on one shared H100.", "checks of the proposed structures with the learned potential PET-MAD and D3(BJ) (86 atoms): 38 s on 8 vCPUs (AMD EPYC).", "single points on a second search's paths with the learned potential PET-MAD and D3(BJ) (86 atoms): 57 s on 4 vCPUs (AMD EPYC).", "single points of a molecule or a capped cluster in HSE06-D3(BJ), ωB97M-V, r²SCAN+rVV10, in a triple-zeta basis, in PySCF (29 atoms): 697 s on 16 vCPUs (Intel Xeon).", "single points of a molecule or a capped cluster in HSE06-D3(BJ), ωB97M-V, r²SCAN+rVV10, in a triple-zeta basis, in PySCF (2 atoms): 11 s on 8 vCPUs (Intel Xeon).", "single points of a molecule or a capped cluster in HSE06-D3(BJ), ωB97M-V, r²SCAN+rVV10, in a triple-zeta basis, in PySCF, 3 runs (31 atoms): 351 to 468 s each on 32 vCPUs (AMD EPYC, Intel Xeon).", "search for open lines to the bond with the learned potential PET-MAD and D3(BJ) (86 atoms): 366 s on 16 vCPUs (Intel Xeon)."]}